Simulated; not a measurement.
{"formula": "Rb3Sc3PaTe8", "space_group": "R-3m", "property": "magnetic ordering temperature, exchange couplings and magnons", "method": {"name": "r²SCAN+rVV10 fit to collinear orders' energies, with a classical Monte Carlo", "program": "The DFT code and UppASD 6.0.2", "known_error": "Our tests had too few crystals with such spins to give its error."}, "notes": ["These values belong to the calculated collinear order, which may well not be the real one, and another order would have others.", "The couplings are from the energies of collinear orders, with the relaxed crystal held. 6 runs were made, in cells of up to 30 atoms. The k-meshes have 18 to 25 points.", "The Curie–Weiss temperature is much rougher than an ordering temperature, and can have the wrong sign where couplings compete.", "With the same couplings, quantum spins S would have mean-field and Curie–Weiss temperatures (S + 1)/S times as large as these classical ones.", "The remaining notes are on the crystal's structure and ground state.", "Few compounds of Pa have been made, so a missing competing phase is likelier than usual.", "A partly filled 5f shell has several states in r²SCAN, and a calculation can end in one that is up to 0.1 eV per atom above the lowest, with another gap and another ranking of the magnetic orders.", "The ground state's two gaps alone don't show whether spin–orbit coupling has inverted the bands.", "With spin–orbit coupling a gap in r²SCAN+rVV10 is usually too narrow, unless the bands are inverted, so it needn't be nearer the real one than the gap without.", "r²SCAN+rVV10 can choose the wrong magnetic order, or give one to a crystal that really has none."], "caution": "Some of these results are doubtful; see the notes after them.", "structure": {"cell": {"a": 8.587, "c": 25.493}, "sites": [["Rb", "9d", 0.5, 0, 0.5], ["Sc", "9e", 0.5, 0, 0], ["Pa", "3a", 0, 0, 0], ["Te", "6c", 0, 0, 0.2699], ["Te", "18h", 0.159, 0.841, 0.6007]], "relaxed_in": "r²SCAN+rVV10", "starting_structure": "a calculated one from the Alexandria database"}, "values": {"curie_temperature_K": null}, "ground_state": {"method": "r²SCAN+rVV10", "program": "dft", "energy_above_hull_meV_per_atom": 2, "magnetic_order": "ferromagnetic", "kind_of_order_is_decided_in_this_method": false}, "notes_on_the_results": {"notes": ["Those differ slightly, which adds to the error of any difference between the runs, and can by itself fail a check.", "Because of the f moments of Pa, none of the figures below is given as a value.", "They are fitted to E = −Σ J e·e over pairs of unit vectors, so a positive J favours parallel spins. There are 2 couplings, out to 9.8 Å, which take in those of longer bonds. The fit misses the energies by 0.02 meV per spin, where those energies span 120 meV per spin. The spins are Pa 1.0 μB, by the orders' net moments. Spin–orbit coupling is left out, and the functional describes the f moments of Pa badly, so what follows may be far from the truth.", "The chief couplings in meV, each with the first atom's number of such neighbours: Pa–Pa +29.0 (6 at 8.59 Å), −0.01 (6 at 9.84 Å).", "All of one atom's couplings add up to: Pa +174 meV.", "This order isn't quite stable in the model, but cooling it in UppASD finds nothing that is lower by a thousandth of its energy.", "In a classical Monte Carlo (UppASD) it orders at 322 K, against 673 K in mean field. In one direction its order has next to no stiffness, since its layers or chains are hardly coupled or since couplings cancel, and a lone layer or chain of such spins never quite orders. So the Monte Carlo's figure is only an estimate: the temperature at which the order spreads across the finite sample that was simulated, or across one of its layers. Whether and where the real crystal orders would depend on its anisotropy and on quantum fluctuations, which are left out. The Curie–Weiss temperature is +672 K for these classical spins.", "Magnons, by UppASD's linear spin-wave theory without anisotropy: their band is 521 meV wide, and the long waves depend too much on distant couplings to be settled.", "The remaining notes are on the crystal's structure and ground state.", "The ground state's moments on protactinium are the spins alone, without the orbital moments that spin–orbit coupling brings. The real moments on protactinium, and their order, may be quite different, or they may vanish.", "The magnetic order is undecided, since the lowest states are too close to rank with confidence.", "In r²SCAN+rVV10, a gap as narrow as this crystal's is often half the real one, or less."]}, "run_times": {"this_property": ["r²SCAN+rVV10 single point, 4 runs (30 atoms, spin-polarised): from 17 s (18 k-points) to 88 s (24 k-points) on 16 vCPUs, summing to 3.5 min.", "r²SCAN+rVV10 single point, 2 runs (30 atoms, 25 k-points, spin-polarised): 82 to 84 s each on 16 vCPUs (Intel Xeon).", "UppASD, classical Heisenberg Monte Carlo temperature scan with the model's ground state and spin waves (1 spin and 6 couplings per cell, supercells of some thousands of spins): 34 s on 16 vCPUs (AMD EPYC).", "Together these used 1.8 vCPU-hours."]}}